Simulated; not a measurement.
{"formula": "Nb2CoPd", "space_group": "P4/mmm", "property": "plasma frequency and Fermi velocity", "method": {"name": "r²SCAN", "program": "The DFT code and BoltzTraP2 26.3.1", "known_error": "In our tests on 28 metals, its plasma frequencies missed the measured ones by 13% in the median and were mostly too high, most of all in the magnets Fe and FeSn, at 1.7 and 2.6 times the measured."}, "notes": ["BoltzTraP2 interpolated the bands from 2601 irreducible k-points. The sums over the Fermi surface are at 300 K, without spin–orbit coupling. The plasma frequency is Drude's, unscreened. All electrons are taken to have one mean free path λ, which isn't calculated. Correlations that make electrons heavier are left out.", "These are the figures of the magnetic order that is given, and can change much with that order.", "The remaining notes are on the crystal's structure and ground state.", "r²SCAN puts the magnetic metals Cr, Fe and Co too low in energy beside many of their compounds, so one that has been made can seem unstable, most of all where that element is among its competing phases.", "r²SCAN can give a metal moments that are too large, or that the real one lacks, and can choose the wrong order."], "values": {"plasma_frequency_eV": 5.26, "rms_fermi_velocity_1e5_m_per_s": 4.8, "resistivity_times_mean_free_path_1e-16_ohm_m2": 9.11, "lowest_plasma_frequency_eV": 4.58, "highest_plasma_frequency_eV": 5.57, "resistivity_times_mean_free_path_along_best_axis_1e-16_ohm_m2": 8.19, "resistivity_times_mean_free_path_along_worst_axis_1e-16_ohm_m2": 11.8}, "structure": {"cell": {"a": 2.815, "c": 7.69}, "sites": [["Nb", "2g", 0, 0, 0.2301], ["Co", "1c", 0.5, 0.5, 0], ["Pd", "1d", 0.5, 0.5, 0.5]], "relaxed_in": "r²SCAN", "starting_structure": "a calculated one from the Alexandria database"}, "ground_state": {"method": "r²SCAN", "program": "dft", "energy_above_hull_meV_per_atom": 35, "magnetic_order": "antiferromagnetic"}, "notes_on_the_results": {"notes": ["The plasma frequency is 5.57 eV in the ab plane and 4.58 along c, with a root mean square of 5.26. On their own k-mesh, these sums have 0.70 states per eV and atom at the Fermi level.", "The resistivity times λ is 8.19 × 10⁻¹⁶ Ω m² in the ab plane and 11.8 along c, with a harmonic mean of 9.11."]}, "run_times": {"this_property": ["r²SCAN single point with band energies, 14 runs (8 atoms, 2,304 k-points, spin-polarised): from 26 s (bands at 520 k-points) to 61 s (bands at 320 k-points) on 16 vCPUs, summing to 9.2 min.", "BoltzTraP2, band interpolation and Boltzmann transport, 5 runs (8 atoms, 14 bands): from 6 s (72 irreducible k-points) to 69 s (2,601 irreducible k-points) on 4 vCPUs (AMD EPYC), summing to 1.8 min.", "Together these used 2.6 vCPU-hours."]}}